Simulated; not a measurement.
{"formula": "NbFe2Pt9", "space_group": "P4/mmm", "property": "magnetic moments under pressure", "method": {"name": "r²SCAN, from cells of slightly less and more volume with the shape and atoms relaxed, at 0 K", "program": "dft", "known_error": "In our tests of r²SCAN on three strongly magnetic metals, the net moment's fall with pressure was within 12% of the measured one in two of them, but three times too small in YFe₂, and in 29 crystals whose d ln m/d ln V was 1 or more, another meta-GGA found no magnetic order in half, and typically differed by a factor of two in the rest."}, "notes": ["The values leave out spin–orbit coupling.", "The remaining notes are on the crystal's structure and ground state.", "r²SCAN can give a metal moments that are too large, or that the real one lacks, and can choose the wrong order."], "structure": {"cell": {"a": 3.919, "c": 11.727}, "sites": [["Nb", "1a", 0, 0, 0], ["Fe", "2g", 0, 0, 0.3411], ["Pt", "1c", 0.5, 0.5, 0], ["Pt", "2e", 0, 0.5, 0.5], ["Pt", "2h", 0.5, 0.5, 0.3341], ["Pt", "4i", 0, 0.5, 0.1674]], "relaxed_in": "r²SCAN", "starting_structure": "a guess, made by putting other elements into a known structure and scaling its cell"}, "values": {"log_moment_slope_with_log_volume": 0.27, "hydrostatic_bulk_modulus_GPa": 253}, "ground_state": {"method": "r²SCAN", "program": "dft", "energy_above_hull_meV_per_atom": 0, "magnetic_order": "antiferromagnetic"}, "notes_on_the_results": {"notes": ["With 2% less and more volume (steps of 0.02 in ln V), and the shape and atoms relaxed, in the same magnetic order, the pressure changes by +5.32 and −4.79 GPa, which is a bulk modulus of 253 GPa. Each 1% of volume changes a by 0.33% and c by 0.34%.", "The integral of the spin density's size, which is 0.67 μB per atom, changes by −0.57% when squeezed and by +0.52% when stretched, so d ln m/d ln V is 0.27."]}, "run_times": {"this_property": ["r²SCAN relaxation in a fixed cell, 6 runs (24 atoms, 320 k-points, spin-polarised): from 2.1 min (3 steps) to 4.9 min (4 steps) on 16 vCPUs (Intel Xeon), summing to 18 min."]}}